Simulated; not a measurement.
{"formula": "ScTi2Pd8", "space_group": "C2/m", "property": "optical response and colour of a metal", "method": {"name": "r²SCAN", "program": "dft", "known_error": "In our tests on 21 metals, its reflectance near 633 nm missed the measured one by 4 percentage points in the median, but by 19 to 28 in copper, TiN and AuAl₂, and in an earlier test by 38 in VN."}, "notes": ["The spectrum is that of independent particles, without local fields or spin–orbit coupling. The free electrons' damping isn't calculated, but taken as 0.1 eV. The transitions between bands are smeared by 0.1 eV, and their lifetimes, which would smooth peaks and dips, are left out.", "A reflectance is a flat surface's at normal incidence, and the colour is that of its mirror reflection in daylight. They and ε are means over polarisations. The film is free-standing and has that mean ε, and the sunlight is AM1.5G. The sphere is far smaller than the wavelength, and a value for a range is a mean over photon energy. The dip is the lowest clear local minimum from 390 to 750 nm, and its place is only rough.", "The lowest plasmon is taken as the first energy at which ε₁ rises through zero with an ε₂ under 2, or under 5 if that zero is sharp. The strongest peak of energy loss can lie far higher. Over 8 eV ε₁ often grazes zero, so the plasmon can be many eV wide, and another zero could have counted. Its energy hasn't been tested against measurement."], "structure": {"cell": {"a": 14.034, "b": 3.958, "c": 6.407, "beta": 108.07}, "sites": [["Sc", "2a", 0, 0, 0], ["Ti", "4i", 0.2793, 0, 0.3353], ["Pd", "4i", 0.1039, 0, 0.4609], ["Pd", "4i", 0.1806, 0, 0.9159], ["Pd", "4i", 0.3532, 0, 0.7974], ["Pd", "4i", 0.4573, 0, 0.2771]], "relaxed_in": "r²SCAN", "starting_structure": "a calculated one from the Alexandria database"}, "values": {"unscreened_plasma_energy_of_free_electrons_eV": 2.78, "least_unscreened_plasma_energy_over_polarisations_eV": 2.39, "polarisation_of_plasmon_and_onset": "in the direction in which the crystal conducts best", "lowest_plasmon_eV": 9.54, "interband_onset_eV": null, "reflectance_percent": {"450 nm": 54, "550 nm": 54, "633 nm": 55, "650 nm": 55}, "permittivity_at_633_nm": {"ε1": 5.4, "ε2": 26}, "dip_in_reflectance": {"wavelength_nm": 500, "reflectance_percent": 53}, "interband_ε2": {"0.5 eV": 66, "0.75 eV": 48, "1 eV": 36, "1.25 eV": 29, "1.5 eV": 27, "2 eV": 26, "3 eV": 21, "5 eV": 7.4}, "colour_CIELAB": {"L*": 79, "a*": 1, "b*": 0, "C*": 1}, "sunlight_absorbed_by_an_opaque_piece_percent": 43, "daylight_through_a_10_nm_film_percent": 18, "width_of_hyperbolic_range_eV": 0.0, "absorption_of_a_small_sphere_in_water_um2_per_um3": {"400 to 700 nm": 10, "700 to 1350 nm": 4.5}, "mean_interband_ε2_from_800_to_2500_nm": 39}, "ground_state": {"method": "r²SCAN", "program": "dft", "energy_above_hull_meV_per_atom": 72, "magnetic_order": "none"}, "notes_on_the_results": {"notes": ["The free electrons' plasma energy is 2.78 eV (3.0 at 31° from a, 2.9 along b and 2.4 at 49° from c). The plasmon is given for light polarised in the direction in which the crystal conducts best. That polarisation's ε₁ first rises through zero at 1.15 eV, but with an ε₂ of 27 that is too damped to count as a plasmon. The lowest zero that is sharp, or has little loss, is the plasmon at 9.54 eV.", "For light polarised in the direction in which the crystal conducts best, the ε₂ of the transitions between bands is already over 1 at 0.3 eV, the lowest energy that is looked at, so no onset is given. A clear window, in which it stays under 1 just above the plasmon, is looked for only where the plasmon lies under 5 eV.", "At 633 nm, depending on the polarisation, the reflectance runs from 53 to 57%, a contrast of 4 points.", "The absorption of a small sphere of it in water has no strong, clear peak between 0.5 and 5 eV, but rises to 67 μm² per μm³ by 5 eV. The sphere's plasmon needs ε₁ near −3.5 and a small ε₂.", "From 0.34 eV to 1.15 eV, ε₁ is negative for one polarisation and positive for another, and that is the widest of several such stretches. But to count as hyperbolic it has to be larger in size than ε₂ in both, and no such range is 0.05 eV wide. Within that stretch it comes nearest at 0.64 eV, where ε is −27 + 59i at 26° from a and 27 + 54i at 44° from c."]}, "run_times": {"this_property": ["r²SCAN single point with independent-particle optics (11 atoms, 392 k-points, 196-point k-mesh for the optics, 198 bands, k·p interpolation between the k-points): 86 s on 16 vCPUs (Intel Xeon)."]}}